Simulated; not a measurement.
{"material": "ScCu on SiGe(001)", "family": "metallic compounds on silicon and germanium", "design": {"semiconductor": "SiGe", "face": "(001)", "contact": "ScCu"}, "name": "ScCu on SiGe(001)", "semiconductor": "SiGe", "semiconductor_face": "(001)", "contact": "ScCu", "contact_structure": "relaxed from COD 1523972", "contact_space_group": "Pm-3m", "spin": "none, so any magnetic order is left out", "terminating_element": null, "segregated_element": null, "method": "Periodic cells of alternating semiconductor and contact, each with two interfaces and its own orientation of the contact, which takes the strain. The learned potential PET-MAD chose each cell's endings and arrangement. Our DFT code then relaxed all but the semiconductor's middle in r²SCAN (PAW, 480 eV). A barrier joins r²SCAN's Fermi level to the bulk's HSE06 band edges through the electrostatic potential in that middle, with spin–orbit coupling in the valence edge. It and the interface energy are means of the cell's two interfaces. The interface energy is against the bulk semiconductor and the strained contact, whose strain energy is the learned potential's, at the chemical potentials given, which are in the middle of any range that is left free, and against the pure element for any added atoms. That with no reservoir has each cell at the potentials that favour it least, of those that the two crystals allow. A relaxation has settled once its forces are under 0.12 eV/Å and the next step promises under 0.03 eV, or once they are under 0.35 eV/Å and two steps have gained under 0.03 eV.", "check_against_measurements": {"summary": "This method failed its comparison with measurements on such contacts. Against published barriers of 12 compound contacts on Si and Ge, half of them sputtered nitrides and most with one reading, it was 0.30 eV off (root mean square). The difference between two contacts was 0.36 eV off, which is worse than the 0.26 eV of predicting none, and had the right sign in only 7 of 18 pairs that differ by 0.2 eV or more. Three of the nitrides, including the worst miss, had an amorphous layer at the interface, which the calculation lacks, but it fails without them too. SiGe and interface energies are unchecked. So these values are this method's, and aren't known to be a real contact's.", "properties": {}}, "notes": ["every interface is clean and at 0 K; the search lets the outer 3 to 4 Å of each crystal mix, which for a reactive metal can take up most or all of the contact, as that may be only 11 Å thick", "the search is short and can miss the lowest arrangement, and the barriers have no image lowering or band bending", "the k-mesh is shifted to leave out the zone's centre, so states at a band's very edge aren't sampled; a negative barrier means that the Fermi level lies in the band, and its size is rough", "VASP supplied the band edges' small steps from the k-mesh to the true extrema, and the spin–orbit shift", "SiGe is an ordered crystal, which stands for the alloy with equal parts"], "caution": "Some of these results are doubtful; see the notes after them.", "electron_barrier_eV": 0.25, "hole_barrier_eV": 0.78, "hse06_band_gap_eV": 1.03, "interface_energy_J_per_m2": -0.75, "interface_energy_with_no_reservoir_J_per_m2": -0.57, "values_are": "means over the cells", "cells_without_a_result": 0, "barrier_standard_error_eV": 0.07, "barrier_standard_error_is": "from the 0.14 eV by which such a contact's cells usually scatter", "chemical_potentials_against_the_elements_eV": {"Si": 0.01, "Ge": 0.01, "Sc": -0.29, "Cu": -0.29}, "cells": [{"contact_face": "(100)", "contact_strains_percent": [-4.2, -4.2], "area_angstrom2": 76.9, "formula": "Cu32Ge46Sc42Si41", "electron_barrier_eV": 0.29, "hole_barrier_eV": 0.74, "interface_energy_J_per_m2": -0.97, "depth_of_the_deepest_atom_whose_bonding_differs_from_the_bulks_angstrom": 4.2, "k_mesh": [4, 4, 1], "largest_force_eV_per_angstrom": 0.042, "relaxation_settled": true, "thickest_mixed_layer_angstrom": 4.4, "contact_atoms": 74, "contact_atoms_over_3.6_angstrom_from_the_semiconductors": 26, "structure_from_the_learned_potential": {"lattice_angstrom": [[3.921, 7.841, 0.0], [-7.841, 3.921, 0.0], [-2.84, -2.722, 39.642]], "species": ["Cu", "Cu", "Cu", "Ge", "Ge", "Cu", "Cu", "Ge", "Ge", "Cu", "Ge", "Sc", "Sc", "Sc", "Sc", "Sc", "Ge", "Sc", "Cu", "Si", "Cu", "Sc", "Sc", "Si", "Si", "Si", "Si", "Si", "Ge", "Ge", "Ge", "Ge", "Ge", "Si", "Si", "Si", "Si", "Si", "Ge", "Ge", "Ge", "Ge", "Ge", "Si", "Si", "Si", "Si", "Si", "Ge", "Ge", "Ge", "Ge", "Ge", "Si", "Si", "Si", "Si", "Si", "Ge", "Ge", "Ge", "Ge", "Ge", "Si", "Si", "Si", "Si", "Si", "Ge", "Ge", "Ge", "Ge", "Ge", "Si", "Si", "Si", "Si", "Si", "Ge", "Ge", "Ge", "Ge", "Ge", "Si", "Si", "Si", "Si", "Si", "Ge", "Ge", "Ge", "Ge", "Ge", "Si", "Si", "Sc", "Si", "Si", "Sc", "Si", "Sc", "Sc", "Sc", "Ge", "Cu", "Sc", "Ge", "Ge", "Sc", "Sc", "Ge", "Cu", "Ge", "Cu", "Sc", "Sc", "Cu", "Cu", "Cu", "Cu", "Cu", "Sc", "Sc", "Sc", "Sc", "Sc", "Sc", "Sc", "Sc", "Cu", "Cu", "Cu", "Cu", "Cu", "Cu", "Cu", "Cu", "Sc", "Sc", "Sc", "Sc", "Sc", "Sc", "Sc", "Sc", "Cu", "Cu", "Cu", "Cu", "Cu", "Cu", "Cu", "Cu", "Sc", "Sc", "Sc", "Sc", "Sc", "Sc", "Sc", "Sc"], "cartesian_positions_angstrom": [[-0.67, 4.687, -14.098], [2.234, 5.696, -13.961], [-4.957, 6.893, -14.036], [0.424, 2.417, -13.95], [-3.552, 4.255, -13.827], [-2.891, 10.508, -13.574], [-1.598, 8.118, -13.677], [0.929, 8.663, -13.497], [0.116, 6.416, -12.692], [-4.533, 2.556, -12.556], [-3.829, 8.366, -12.506], [-1.707, 2.689, -12.193], [-5.918, 4.936, -12.119], [-2.463, 5.913, -11.934], [1.27, 4.052, -11.774], [2.741, 7.141, -11.544], [-2.492, 10.395, -10.986], [-0.344, 8.499, -10.751], [0.016, 5.955, -10.365], [0.016, 1.811, -10.349], [-1.101, 3.909, -9.996], [-3.821, 8.056, -9.749], [-3.922, 3.858, -9.698], [-2.102, 1.768, -9.338], [-5.783, 5.875, -9.291], [-1.992, 6.007, -9.222], [1.944, 5.831, -9.175], [-1.73, 9.804, -8.764], [1.955, 7.782, -7.72], [1.933, 3.885, -7.696], [-5.906, 4.039, -7.583], [-1.964, 3.931, -7.647], [-1.96, 7.76, -7.512], [0.05, 7.835, -6.235], [-3.922, 3.937, -6.241], [-3.978, 7.833, -6.225], [-0.043, 0.016, -6.26], [-0.011, 3.91, -6.272], [-3.921, 1.96, -4.852], [-3.921, 5.881, -4.852], [-3.921, 9.802, -4.852], [0.0, 1.96, -4.852], [0.0, 5.881, -4.852], [1.96, 5.881, -3.465], [-1.96, 1.96, -3.465], [-1.96, 5.881, -3.465], [-1.96, 9.802, -3.465], [-5.881, 5.881, -3.465], [1.96, 7.841, -2.079], [-1.96, 3.921, -2.079], [-1.96, 7.841, -2.079], [-5.881, 3.921, -2.079], [1.96, 3.921, -2.079], [-3.921, 7.841, -0.693], [0.0, 0.0, -0.693], [0.0, 3.921, -0.693], [0.0, 7.841, -0.693], [-3.921, 3.921, -0.693], [-3.921, 9.802, 0.693], [0.0, 1.96, 0.693], [0.0, 5.881, 0.693], [-3.921, 1.96, 0.693], [-3.921, 5.881, 0.693], [-1.96, 5.881, 2.079], [-1.96, 9.802, 2.079], [-5.881, 5.881, 2.079], [1.96, 5.881, 2.079], [-1.96, 1.96, 2.079], [-1.96, 7.841, 3.465], [-5.881, 3.921, 3.465], [1.96, 3.921, 3.465], [1.96, 7.841, 3.465], [-1.96, 3.921, 3.465], [0.0, 3.921, 4.852], [0.0, 7.841, 4.852], [-3.921, 3.921, 4.852], [-3.921, 7.841, 4.852], [0.0, 0.0, 4.852], [-0.026, 5.891, 6.277], [-3.958, 1.948, 6.22], [-3.901, 5.876, 6.245], [-3.922, 9.818, 6.262], [0.04, 1.946, 6.218], [-1.962, 1.967, 7.522], [-5.849, 5.756, 7.618], [1.948, 5.907, 7.642], [-1.963, 9.824, 7.67], [-1.983, 5.904, 7.712], [-5.796, 7.744, 8.886], [1.947, 7.948, 8.993], [-2.041, 3.808, 8.991], [-2.003, 7.932, 9.105], [-5.735, 3.853, 9.167], [0.064, 3.573, 10.251], [-3.86, 11.553, 10.567], [1.903, 5.846, 10.703], [-0.013, 7.927, 10.651], [-4.215, 7.593, 10.783], [-2.029, 5.827, 10.845], [-3.715, 3.559, 10.845], [-2.322, 9.452, 11.616], [-1.633, 1.758, 11.437], [-5.665, 5.354, 11.597], [-0.064, 4.826, 12.339], [-4.27, 11.176, 12.914], [-5.379, 8.413, 13.311], [-2.934, 6.992, 13.228], [-5.471, 3.346, 13.691], [-0.021, 7.61, 13.427], [-2.451, 4.051, 13.606], [0.368, 2.352, 13.534], [-1.737, 1.355, 14.219], [2.196, 6.766, 15.064], [0.166, 5.22, 14.771], [-4.881, 5.72, 14.87], [-2.867, 9.166, 14.928], [-3.827, 2.214, 15.219], [0.498, 0.348, 15.351], [-1.939, 6.297, 15.386], [-0.292, 3.056, 15.737], [2.3, 4.265, 15.964], [-1.65, 1.146, 16.991], [3.392, 6.201, 17.512], [-5.428, 3.252, 17.105], [-0.591, 8.068, 16.99], [0.314, 5.242, 17.39], [1.364, 2.169, 17.546], [-3.52, 7.11, 17.403], [-2.542, 4.185, 17.013], [-0.761, 3.098, 18.785], [0.235, 0.338, 19.059], [-4.385, 5.203, 19.026], [-3.492, 2.167, 18.808], [1.347, 7.234, 18.992], [2.366, 4.189, 18.999], [-2.403, 9.04, 18.846], [-1.662, 6.176, 19.052], [-1.62, 1.276, 20.61], [3.312, 6.14, 20.732], [-5.508, 3.232, 20.464], [-0.61, 8.139, 20.622], [0.367, 5.131, 20.568], [1.326, 2.245, 20.777], [-3.543, 7.171, 20.847], [-2.535, 4.141, 20.642], [-0.476, 3.504, 22.518], [0.52, 0.163, 22.327], [-4.53, 5.075, 22.297], [-3.75, 2.34, 22.37], [1.241, 6.939, 22.295], [2.129, 4.287, 22.439], [-2.476, 9.313, 22.347], [-1.458, 6.064, 22.307], [-1.555, 1.288, 23.626], [3.272, 6.082, 24.045], [-5.49, 3.376, 24.131], [-0.654, 8.094, 23.917], [0.354, 5.281, 24.49], [1.386, 2.258, 24.09], [-3.548, 7.192, 24.12], [-2.578, 4.221, 24.048]]}, "structure_relaxed_in_r2scan": {"lattice_angstrom": [[3.921, 7.841, 0.0], [-7.841, 3.921, 0.0], [-2.814, -2.695, 39.587]], "species": ["Cu", "Cu", "Cu", "Ge", "Ge", "Cu", "Cu", "Ge", "Ge", "Cu", "Ge", "Sc", "Sc", "Sc", "Sc", "Sc", "Ge", "Sc", "Cu", "Si", "Cu", "Sc", "Sc", "Si", "Si", "Si", "Si", "Si", "Ge", "Ge", "Ge", "Ge", "Ge", "Si", "Si", "Si", "Si", "Si", "Ge", "Ge", "Ge", "Ge", "Ge", "Si", "Si", "Si", "Si", "Si", "Ge", "Ge", "Ge", "Ge", "Ge", "Si", "Si", "Si", "Si", "Si", "Ge", "Ge", "Ge", "Ge", "Ge", "Si", "Si", "Si", "Si", "Si", "Ge", "Ge", "Ge", "Ge", "Ge", "Si", "Si", "Si", "Si", "Si", "Ge", "Ge", "Ge", "Ge", "Ge", "Si", "Si", "Si", "Si", "Si", "Ge", "Ge", "Ge", "Ge", "Ge", "Si", "Si", "Sc", "Si", "Si", "Sc", "Si", "Sc", "Sc", "Sc", "Ge", "Cu", "Sc", "Ge", "Ge", "Sc", "Sc", "Ge", "Cu", "Ge", "Cu", "Sc", "Sc", "Cu", "Cu", "Cu", "Cu", "Cu", "Sc", "Sc", "Sc", "Sc", "Sc", "Sc", "Sc", "Sc", "Cu", "Cu", "Cu", "Cu", "Cu", "Cu", "Cu", "Cu", "Sc", "Sc", "Sc", "Sc", "Sc", "Sc", "Sc", "Sc", "Cu", "Cu", "Cu", "Cu", "Cu", "Cu", "Cu", "Cu", "Sc", "Sc", "Sc", "Sc", "Sc", "Sc", "Sc", "Sc"], "cartesian_positions_angstrom": [[-0.762, 4.678, -14.06], [2.285, 5.73, -13.908], [-4.963, 6.833, -13.983], [0.381, 2.388, -13.884], [-3.589, 4.301, -13.782], [-2.966, 10.53, -13.574], [-1.585, 8.092, -13.661], [0.927, 8.658, -13.475], [0.147, 6.384, -12.696], [-4.602, 2.545, -12.623], [-3.83, 8.36, -12.489], [-1.746, 2.693, -12.155], [-5.917, 4.93, -12.094], [-2.448, 5.941, -11.911], [1.261, 4.053, -11.737], [2.769, 7.124, -11.485], [-2.482, 10.409, -10.948], [-0.35, 8.521, -10.796], [0.027, 6.004, -10.332], [0.014, 1.822, -10.325], [-1.111, 3.924, -10.01], [-3.818, 8.067, -9.734], [-3.93, 3.862, -9.673], [-2.11, 1.82, -9.314], [-5.797, 5.857, -9.272], [-2.019, 5.978, -9.238], [1.955, 5.848, -9.153], [-1.667, 9.778, -8.749], [1.954, 7.809, -7.721], [1.938, 3.882, -7.705], [-5.903, 4.012, -7.571], [-1.972, 3.928, -7.624], [-1.97, 7.724, -7.512], [0.046, 7.838, -6.237], [-3.928, 3.932, -6.219], [-3.98, 7.836, -6.217], [-0.05, 0.016, -6.249], [-0.003, 3.902, -6.264], [-3.921, 1.96, -4.852], [-3.921, 5.881, -4.852], [-3.921, 9.802, -4.852], [0.0, 1.96, -4.852], [0.0, 5.881, -4.852], [1.96, 5.881, -3.465], [-1.96, 1.96, -3.465], [-1.96, 5.881, -3.465], [-1.96, 9.802, -3.465], [-5.881, 5.881, -3.465], [1.96, 7.841, -2.079], [-1.96, 3.921, -2.079], [-1.96, 7.841, -2.079], [-5.881, 3.921, -2.079], [1.96, 3.921, -2.079], [-3.921, 7.841, -0.693], [0.0, 0.0, -0.693], [0.0, 3.921, -0.693], [0.0, 7.841, -0.693], [-3.921, 3.921, -0.693], [-3.921, 9.802, 0.693], [0.0, 1.96, 0.693], [0.0, 5.881, 0.693], [-3.921, 1.96, 0.693], [-3.921, 5.881, 0.693], [-1.96, 5.881, 2.079], [-1.96, 9.802, 2.079], [-5.881, 5.881, 2.079], [1.96, 5.881, 2.079], [-1.96, 1.96, 2.079], [-1.96, 7.841, 3.465], [-5.881, 3.921, 3.465], [1.96, 3.921, 3.465], [1.96, 7.841, 3.465], [-1.96, 3.921, 3.465], [0.0, 3.921, 4.852], [0.0, 7.841, 4.852], [-3.921, 3.921, 4.852], [-3.921, 7.841, 4.852], [0.0, 0.0, 4.852], [-0.022, 5.898, 6.267], [-3.954, 1.951, 6.221], [-3.896, 5.886, 6.228], [-3.909, 9.824, 6.266], [0.043, 1.95, 6.216], [-1.956, 1.958, 7.52], [-5.836, 5.796, 7.596], [1.952, 5.933, 7.624], [-1.949, 9.854, 7.681], [-1.98, 5.93, 7.681], [-5.786, 7.777, 8.868], [1.975, 7.957, 9.03], [-2.007, 3.825, 8.952], [-1.976, 7.942, 9.105], [-5.722, 3.9, 9.178], [0.076, 3.536, 10.197], [-3.8, 11.489, 10.622], [1.891, 5.848, 10.696], [-0.012, 7.933, 10.71], [-4.298, 7.496, 10.824], [-2.043, 5.834, 10.79], [-3.688, 3.533, 10.767], [-2.359, 9.347, 11.651], [-1.558, 1.731, 11.453], [-5.619, 5.223, 11.716], [-0.095, 4.695, 12.298], [-4.353, 11.089, 12.938], [-5.375, 8.365, 13.306], [-2.935, 6.925, 13.214], [-5.422, 3.241, 13.765], [-0.019, 7.577, 13.433], [-2.494, 4.019, 13.587], [0.414, 2.288, 13.623], [-1.73, 1.338, 14.235], [2.148, 6.729, 15.087], [0.16, 5.102, 14.712], [-4.867, 5.678, 14.905], [-2.878, 9.076, 14.957], [-3.797, 2.17, 15.316], [0.473, 0.27, 15.346], [-1.889, 6.283, 15.398], [-0.335, 3.025, 15.794], [2.325, 4.224, 15.961], [-1.694, 1.112, 17.046], [3.376, 6.184, 17.513], [-5.459, 3.226, 17.174], [-0.672, 8.086, 17.162], [0.318, 5.273, 17.34], [1.347, 2.162, 17.551], [-3.534, 7.099, 17.417], [-2.551, 4.199, 17.023], [-0.756, 3.129, 18.727], [0.262, 0.304, 19.068], [-4.386, 5.135, 18.984], [-3.502, 2.231, 18.805], [1.357, 7.198, 19.016], [2.326, 4.213, 18.951], [-2.495, 9.065, 18.918], [-1.675, 6.134, 19.083], [-1.614, 1.278, 20.588], [3.291, 6.14, 20.71], [-5.511, 3.23, 20.52], [-0.614, 8.143, 20.592], [0.357, 5.134, 20.562], [1.315, 2.253, 20.742], [-3.573, 7.168, 20.774], [-2.54, 4.13, 20.646], [-0.479, 3.472, 22.524], [0.459, 0.192, 22.316], [-4.518, 5.14, 22.276], [-3.723, 2.288, 22.377], [1.248, 7.007, 22.231], [2.148, 4.251, 22.432], [-2.507, 9.246, 22.312], [-1.526, 6.086, 22.244], [-1.568, 1.303, 23.656], [3.25, 6.109, 23.989], [-5.509, 3.341, 23.991], [-0.665, 8.079, 23.892], [0.341, 5.297, 24.359], [1.402, 2.259, 24.058], [-3.557, 7.196, 24.042], [-2.586, 4.239, 23.996]]}}, {"contact_face": "(110)", "contact_strains_percent": [6.6, -2.6], "area_angstrom2": 76.9, "formula": "Cu28Ge45Sc33Si48", "electron_barrier_eV": 0.21, "hole_barrier_eV": 0.82, "interface_energy_J_per_m2": -0.83, "depth_of_the_deepest_atom_whose_bonding_differs_from_the_bulks_angstrom": 4.2, "k_mesh": [6, 2, 1], "largest_force_eV_per_angstrom": 0.072, "relaxation_settled": true, "thickest_mixed_layer_angstrom": 4.4, "contact_atoms": 61, "contact_atoms_over_3.6_angstrom_from_the_semiconductors": 19, "structure_from_the_learned_potential": {"lattice_angstrom": [[3.921, 3.921, 0.0], [-11.762, 7.841, 0.0], [3.897, -1.036, 38.64]], "species": ["Cu", "Sc", "Cu", "Sc", "Sc", "Cu", "Sc", "Cu", "Sc", "Cu", "Si", "Si", "Cu", "Cu", "Si", "Ge", "Sc", "Sc", "Sc", "Sc", "Sc", "Ge", "Ge", "Ge", "Ge", "Sc", "Si", "Si", "Si", "Sc", "Si", "Si", "Ge", "Ge", "Ge", "Ge", "Ge", "Si", "Si", "Si", "Si", "Si", "Ge", "Ge", "Ge", "Ge", "Ge", "Si", "Si", "Si", "Si", "Si", "Ge", "Ge", "Ge", "Ge", "Ge", "Si", "Si", "Si", "Si", "Si", "Ge", "Ge", "Ge", "Ge", "Ge", "Si", "Si", "Si", "Si", "Si", "Ge", "Ge", "Ge", "Ge", "Ge", "Si", "Si", "Si", "Si", "Si", "Ge", "Ge", "Ge", "Ge", "Ge", "Si", "Si", "Si", "Si", "Si", "Ge", "Ge", "Ge", "Ge", "Ge", "Si", "Si", "Si", "Si", "Si", "Ge", "Ge", "Ge", "Ge", "Ge", "Sc", "Sc", "Sc", "Sc", "Sc", "Cu", "Cu", "Cu", "Cu", "Si", "Sc", "Si", "Si", "Cu", "Si", "Cu", "Si", "Sc", "Sc", "Sc", "Sc", "Cu", "Cu", "Sc", "Cu", "Cu", "Cu", "Sc", "Sc", "Sc", "Sc", "Sc", "Cu", "Cu", "Cu", "Cu", "Cu", "Sc", "Sc", "Sc", "Sc", "Sc", "Cu", "Cu", "Cu", "Cu", "Cu"], "cartesian_positions_angstrom": [[-8.764, 10.039, -15.195], [-11.065, 8.373, -15.107], [-0.506, 3.242, -14.889], [-7.655, 7.713, -14.75], [-1.549, 6.147, -14.745], [-3.298, 4.022, -14.806], [-4.46, 7.166, -14.808], [-6.284, 5.144, -14.426], [1.492, 5.289, -14.502], [-6.043, 9.858, -14.877], [1.454, 2.696, -13.508], [-8.346, 5.536, -13.235], [-7.885, 10.374, -12.982], [-0.256, 1.268, -12.788], [-3.808, 2.842, -12.619], [-4.143, 5.364, -12.764], [-1.096, 3.92, -12.319], [-2.596, 7.533, -11.991], [-6.086, 7.348, -11.863], [-9.68, 7.81, -11.933], [2.153, 3.824, -11.094], [-8.108, 5.721, -10.73], [-7.773, 9.527, -10.702], [0.181, 5.657, -10.479], [0.062, 1.965, -10.524], [-3.948, 4.476, -10.122], [-6.086, 5.866, -9.233], [-1.843, 5.954, -9.254], [-5.988, 9.736, -9.132], [-3.973, 7.559, -9.118], [-9.709, 9.698, -9.144], [-1.802, 1.99, -9.023], [-1.911, 4.011, -7.7], [1.985, 3.878, -7.691], [-9.833, 7.779, -7.693], [-5.776, 3.953, -7.584], [-6.054, 7.791, -7.568], [-0.008, -0.004, -6.266], [-3.944, 7.832, -6.239], [-7.954, 7.841, -6.209], [0.027, 3.919, -6.279], [-3.835, 3.939, -6.235], [0.0, 1.96, -4.852], [-7.841, 5.881, -4.852], [-7.841, 9.802, -4.852], [0.0, 5.881, -4.852], [-3.921, 5.881, -4.852], [-5.881, 9.802, -3.465], [-1.96, 5.881, -3.465], [-5.881, 5.881, -3.465], [1.96, 1.96, -3.465], [-1.96, 1.96, -3.465], [-9.802, 7.841, -2.079], [-5.881, 3.921, -2.079], [-5.881, 7.841, -2.079], [1.96, 3.921, -2.079], [-1.96, 3.921, -2.079], [-3.921, 7.841, -0.693], [0.0, 3.921, -0.693], [-3.921, 3.921, -0.693], [-7.841, 7.841, -0.693], [0.0, 0.0, -0.693], [-7.841, 5.881, 0.693], [0.0, 5.881, 0.693], [-3.921, 5.881, 0.693], [-7.841, 9.802, 0.693], [0.0, 1.96, 0.693], [-1.96, 5.881, 2.079], [1.96, 1.96, 2.079], [-1.96, 1.96, 2.079], [-5.881, 5.881, 2.079], [-5.881, 9.802, 2.079], [-5.881, 3.921, 3.465], [1.96, 3.921, 3.465], [-1.96, 3.921, 3.465], [-5.881, 7.841, 3.465], [-9.802, 7.841, 3.465], [0.0, 3.921, 4.852], [-7.841, 7.841, 4.852], [0.0, 0.0, 4.852], [-3.921, 3.921, 4.852], [-3.921, 7.841, 4.852], [-0.006, 5.881, 6.246], [-7.844, 9.801, 6.248], [0.006, 1.953, 6.231], [-3.922, 5.884, 6.233], [-7.838, 5.881, 6.256], [-5.887, 9.81, 7.65], [-1.948, 1.947, 7.616], [-9.81, 9.787, 7.637], [-5.863, 5.888, 7.642], [-1.98, 5.871, 7.635], [-5.88, 7.85, 9.031], [1.906, 3.91, 9.0], [-5.825, 3.92, 9.012], [-1.939, 3.898, 9.001], [-9.84, 7.841, 9.047], [-3.877, 7.903, 10.398], [-7.86, 7.817, 10.443], [3.834, 3.912, 10.434], [-3.871, 3.782, 10.439], [-0.018, 4.008, 10.457], [-3.846, 5.83, 11.707], [-0.142, 2.006, 11.792], [-7.82, 9.786, 11.949], [-7.913, 5.935, 12.072], [-0.034, 5.893, 12.163], [-5.78, 7.68, 12.375], [-9.918, 7.993, 12.448], [-5.88, 3.929, 12.568], [-1.994, 3.947, 12.886], [1.863, 4.004, 12.865], [-6.067, 9.72, 14.0], [-4.17, 5.814, 14.064], [0.345, 1.945, 14.132], [-8.603, 9.621, 14.219], [-4.161, 3.336, 14.633], [-7.379, 6.506, 14.812], [0.012, 4.102, 15.02], [-4.894, 7.874, 15.122], [-2.539, 7.652, 15.228], [3.49, 3.895, 15.068], [-1.99, 5.247, 15.288], [-9.744, 7.963, 15.306], [-2.061, 2.258, 16.054], [1.631, 2.687, 16.768], [-6.827, 9.608, 16.646], [-4.353, 5.041, 16.729], [-5.894, 7.19, 17.264], [-8.607, 7.591, 17.321], [-3.639, 8.897, 17.494], [-2.035, 6.538, 17.383], [-0.627, 4.324, 17.307], [0.086, 0.38, 17.258], [-7.064, 7.606, 19.55], [-3.896, 6.514, 19.408], [-10.176, 8.363, 19.418], [-1.437, 1.272, 19.231], [-0.554, 5.976, 19.46], [-5.439, 9.714, 19.159], [-5.552, 4.432, 19.23], [-8.133, 10.226, 19.074], [0.427, 3.302, 19.328], [-2.558, 4.06, 19.044], [-7.331, 5.019, 21.261], [-4.134, 4.384, 21.681], [-6.554, 9.97, 21.629], [2.077, 2.934, 21.52], [-1.104, 3.616, 21.66], [-5.25, 6.953, 21.72], [-2.268, 6.399, 21.628], [-8.838, 8.281, 21.723], [0.112, 1.052, 21.734], [0.995, 5.458, 21.585]]}, "structure_relaxed_in_r2scan": {"lattice_angstrom": [[3.921, 3.921, 0.0], [-11.762, 7.841, 0.0], [3.909, -0.991, 38.619]], "species": ["Cu", "Sc", "Cu", "Sc", "Sc", "Cu", "Sc", "Cu", "Sc", "Cu", "Si", "Si", "Cu", "Cu", "Si", "Ge", "Sc", "Sc", "Sc", "Sc", "Sc", "Ge", "Ge", "Ge", "Ge", "Sc", "Si", "Si", "Si", "Sc", "Si", "Si", "Ge", "Ge", "Ge", "Ge", "Ge", "Si", "Si", "Si", "Si", "Si", "Ge", "Ge", "Ge", "Ge", "Ge", "Si", "Si", "Si", "Si", "Si", "Ge", "Ge", "Ge", "Ge", "Ge", "Si", "Si", "Si", "Si", "Si", "Ge", "Ge", "Ge", "Ge", "Ge", "Si", "Si", "Si", "Si", "Si", "Ge", "Ge", "Ge", "Ge", "Ge", "Si", "Si", "Si", "Si", "Si", "Ge", "Ge", "Ge", "Ge", "Ge", "Si", "Si", "Si", "Si", "Si", "Ge", "Ge", "Ge", "Ge", "Ge", "Si", "Si", "Si", "Si", "Si", "Ge", "Ge", "Ge", "Ge", "Ge", "Sc", "Sc", "Sc", "Sc", "Sc", "Cu", "Cu", "Cu", "Cu", "Si", "Sc", "Si", "Si", "Cu", "Si", "Cu", "Si", "Sc", "Sc", "Sc", "Sc", "Cu", "Cu", "Sc", "Cu", "Cu", "Cu", "Sc", "Sc", "Sc", "Sc", "Sc", "Cu", "Cu", "Cu", "Cu", "Cu", "Sc", "Sc", "Sc", "Sc", "Sc", "Cu", "Cu", "Cu", "Cu", "Cu"], "cartesian_positions_angstrom": [[-8.762, 10.012, -15.158], [-11.067, 8.372, -15.085], [-0.497, 3.203, -14.834], [-7.614, 7.709, -14.734], [-1.537, 6.142, -14.714], [-3.294, 4.013, -14.808], [-4.418, 7.148, -14.823], [-6.254, 5.146, -14.34], [1.5, 5.296, -14.514], [-6.027, 9.884, -14.86], [1.466, 2.716, -13.489], [-8.346, 5.512, -13.219], [-7.893, 10.372, -12.956], [-0.222, 1.27, -12.763], [-3.792, 2.819, -12.589], [-4.162, 5.334, -12.734], [-1.086, 3.945, -12.3], [-2.62, 7.513, -11.97], [-6.078, 7.344, -11.837], [-9.671, 7.796, -11.886], [2.153, 3.818, -11.085], [-8.123, 5.731, -10.736], [-7.781, 9.526, -10.677], [0.188, 5.613, -10.458], [0.032, 2.012, -10.496], [-3.984, 4.405, -10.07], [-6.074, 5.883, -9.214], [-1.89, 5.975, -9.392], [-5.992, 9.732, -9.134], [-3.952, 7.587, -9.098], [-9.737, 9.685, -9.123], [-1.817, 1.994, -8.992], [-1.908, 4.047, -7.72], [1.983, 3.879, -7.679], [-9.833, 7.766, -7.694], [-5.785, 3.962, -7.579], [-6.037, 7.783, -7.564], [-0.004, -0.006, -6.259], [-3.936, 7.839, -6.213], [-7.945, 7.84, -6.207], [0.016, 3.918, -6.276], [-3.83, 3.944, -6.237], [0.0, 1.96, -4.852], [-7.841, 5.881, -4.852], [-7.841, 9.802, -4.852], [0.0, 5.881, -4.852], [-3.921, 5.881, -4.852], [-5.881, 9.802, -3.465], [-1.96, 5.881, -3.465], [-5.881, 5.881, -3.465], [1.96, 1.96, -3.465], [-1.96, 1.96, -3.465], [-9.802, 7.841, -2.079], [-5.881, 3.921, -2.079], [-5.881, 7.841, -2.079], [1.96, 3.921, -2.079], [-1.96, 3.921, -2.079], [-3.921, 7.841, -0.693], [0.0, 3.921, -0.693], [-3.921, 3.921, -0.693], [-7.841, 7.841, -0.693], [0.0, 0.0, -0.693], [-7.841, 5.881, 0.693], [0.0, 5.881, 0.693], [-3.921, 5.881, 0.693], [-7.841, 9.802, 0.693], [0.0, 1.96, 0.693], [-1.96, 5.881, 2.079], [1.96, 1.96, 2.079], [-1.96, 1.96, 2.079], [-5.881, 5.881, 2.079], [-5.881, 9.802, 2.079], [-5.881, 3.921, 3.465], [1.96, 3.921, 3.465], [-1.96, 3.921, 3.465], [-5.881, 7.841, 3.465], [-9.802, 7.841, 3.465], [0.0, 3.921, 4.852], [-7.841, 7.841, 4.852], [0.0, 0.0, 4.852], [-3.921, 3.921, 4.852], [-3.921, 7.841, 4.852], [-0.006, 5.879, 6.241], [-7.839, 9.797, 6.243], [0.008, 1.953, 6.228], [-3.921, 5.883, 6.234], [-7.837, 5.882, 6.253], [-5.882, 9.811, 7.644], [-1.948, 1.941, 7.603], [-9.8, 9.786, 7.625], [-5.868, 5.876, 7.64], [-1.977, 5.861, 7.631], [-5.881, 7.848, 9.013], [1.922, 3.901, 8.986], [-5.835, 3.908, 9.014], [-1.931, 3.884, 8.985], [-9.83, 7.842, 9.039], [-3.886, 7.882, 10.392], [-7.846, 7.823, 10.423], [3.842, 3.913, 10.42], [-3.859, 3.781, 10.405], [-0.004, 3.98, 10.414], [-3.818, 5.795, 11.722], [-0.138, 2.006, 11.79], [-7.825, 9.788, 11.951], [-7.846, 5.954, 12.072], [-0.013, 5.859, 12.083], [-5.74, 7.691, 12.367], [-9.882, 7.965, 12.443], [-5.876, 3.878, 12.52], [-1.986, 3.935, 12.926], [1.862, 4.034, 12.919], [-6.132, 9.701, 14.015], [-4.168, 5.827, 14.089], [0.327, 1.904, 14.142], [-8.678, 9.633, 14.222], [-4.221, 3.322, 14.632], [-7.39, 6.502, 14.802], [-0.02, 4.064, 15.029], [-4.913, 7.881, 15.119], [-2.561, 7.701, 15.191], [3.47, 3.886, 15.093], [-1.949, 5.296, 15.28], [-9.778, 7.944, 15.284], [-2.113, 2.208, 16.038], [1.61, 2.658, 16.792], [-6.824, 9.619, 16.668], [-4.327, 5.051, 16.75], [-5.891, 7.194, 17.238], [-8.62, 7.625, 17.306], [-3.636, 8.947, 17.481], [-2.004, 6.579, 17.366], [-0.681, 4.288, 17.352], [0.046, 0.372, 17.274], [-7.079, 7.632, 19.537], [-3.921, 6.578, 19.397], [-10.186, 8.353, 19.42], [-1.402, 1.394, 19.228], [-0.601, 5.962, 19.481], [-5.459, 9.726, 19.139], [-5.535, 4.436, 19.203], [-8.156, 10.194, 19.039], [0.516, 3.383, 19.419], [-2.646, 4.107, 18.984], [-7.315, 5.062, 21.274], [-4.141, 4.441, 21.642], [-6.529, 9.954, 21.65], [2.144, 2.948, 21.538], [-1.104, 3.623, 21.699], [-5.219, 6.991, 21.761], [-2.294, 6.497, 21.621], [-8.837, 8.29, 21.739], [0.123, 1.127, 21.734], [1.034, 5.376, 21.551]]}}, {"contact_face": "(110)", "contact_strains_percent": [4.9, -1.1], "area_angstrom2": 92.2, "formula": "Cu34Ge54Sc38Si60", "electron_barrier_eV": 0.26, "hole_barrier_eV": 0.77, "interface_energy_J_per_m2": -0.78, "rough_electron_barriers_at_the_semiconductors_upper_and_lower_faces_from_the_field_in_its_middle_eV": [0.41, 0.12], "k_mesh": [4, 2, 1], "largest_force_eV_per_angstrom": 0.109, "relaxation_settled": true, "thickest_mixed_layer_angstrom": 4.4, "contact_atoms": 72, "contact_atoms_over_3.6_angstrom_from_the_semiconductors": 20, "structure_from_the_learned_potential": {"lattice_angstrom": [[7.841, 0.0, 0.0], [0.0, 11.762, 0.0], [2.046, 3.728, 39.317]], "species": ["Cu", "Cu", "Cu", "Cu", "Cu", "Cu", "Sc", "Sc", "Sc", "Sc", "Sc", "Sc", "Si", "Si", "Si", "Si", "Cu", "Cu", "Sc", "Si", "Cu", "Cu", "Cu", "Cu", "Sc", "Sc", "Sc", "Sc", "Sc", "Sc", "Ge", "Ge", "Ge", "Ge", "Ge", "Ge", "Si", "Si", "Si", "Si", "Si", "Si", "Ge", "Ge", "Ge", "Ge", "Ge", "Ge", "Si", "Si", "Si", "Si", "Si", "Si", "Ge", "Ge", "Ge", "Ge", "Ge", "Ge", "Si", "Si", "Si", "Si", "Si", "Si", "Ge", "Ge", "Ge", "Ge", "Ge", "Ge", "Si", "Si", "Si", "Si", "Si", "Si", "Ge", "Ge", "Ge", "Ge", "Ge", "Ge", "Si", "Si", "Si", "Si", "Si", "Si", "Ge", "Ge", "Ge", "Ge", "Ge", "Ge", "Si", "Si", "Si", "Si", "Si", "Si", "Ge", "Ge", "Ge", "Ge", "Ge", "Ge", "Si", "Si", "Si", "Si", "Si", "Si", "Ge", "Ge", "Ge", "Ge", "Ge", "Ge", "Si", "Si", "Si", "Si", "Si", "Si", "Ge", "Ge", "Ge", "Ge", "Ge", "Ge", "Sc", "Sc", "Cu", "Sc", "Cu", "Cu", "Sc", "Sc", "Cu", "Sc", "Si", "Sc", "Si", "Si", "Si", "Si", "Si", "Cu", "Si", "Sc", "Sc", "Cu", "Sc", "Sc", "Sc", "Cu", "Cu", "Sc", "Cu", "Cu", "Sc", "Sc", "Sc", "Sc", "Sc", "Sc", "Cu", "Cu", "Cu", "Cu", "Cu", "Cu", "Sc", "Sc", "Sc", "Sc", "Sc", "Sc", "Cu", "Cu", "Cu", "Cu", "Cu", "Cu"], "cartesian_positions_angstrom": [[0.648, 10.863, -15.766], [3.323, 2.839, -15.626], [0.534, 5.051, -15.577], [6.076, 6.598, -15.586], [5.85, 1.187, -15.48], [3.155, 9.113, -15.677], [0.549, 8.105, -15.506], [3.31, 6.18, -15.563], [5.842, 9.951, -15.326], [3.108, 0.105, -15.291], [0.704, 2.319, -14.892], [5.661, 4.006, -14.908], [2.575, 4.206, -13.837], [5.316, 7.688, -13.7], [1.604, 10.008, -13.693], [5.014, 11.795, -13.533], [7.511, 11.665, -13.666], [2.586, 7.815, -13.643], [0.114, 6.038, -13.225], [6.397, 2.005, -13.154], [3.852, 2.126, -13.095], [7.33, 9.116, -12.949], [4.038, 9.734, -12.916], [3.972, 5.883, -12.793], [2.099, 0.065, -11.688], [5.801, 3.897, -11.288], [2.066, 3.87, -11.21], [5.943, 0.047, -11.084], [1.964, 7.943, -11.104], [5.741, 7.814, -11.024], [0.09, 1.977, -10.77], [7.808, 9.863, -10.621], [7.849, 5.841, -10.543], [3.919, 1.945, -10.516], [3.902, 9.887, -10.459], [3.886, 5.85, -10.386], [6.008, 1.999, -9.112], [1.898, 9.869, -9.078], [1.959, 1.959, -9.058], [5.91, 5.839, -9.008], [5.903, 9.813, -9.014], [1.902, 5.85, -8.99], [1.939, 7.875, -7.658], [5.898, 0.042, -7.649], [1.948, 0.028, -7.627], [1.968, 3.885, -7.6], [5.907, 3.89, -7.61], [5.879, 7.832, -7.621], [3.925, 0.005, -6.262], [3.932, 3.918, -6.239], [3.899, 7.842, -6.261], [-0.001, 0.007, -6.241], [0.016, 3.916, -6.226], [0.002, 7.845, -6.249], [3.921, 1.96, -4.852], [3.921, 5.881, -4.852], [3.921, 9.802, -4.852], [0.0, 1.96, -4.852], [0.0, 5.881, -4.852], [0.0, 9.802, -4.852], [5.881, 9.802, -3.465], [5.881, 1.96, -3.465], [5.881, 5.881, -3.465], [1.96, 9.802, -3.465], [1.96, 1.96, -3.465], [1.96, 5.881, -3.465], [5.881, 0.0, -2.079], [5.881, 3.921, -2.079], [5.881, 7.841, -2.079], [1.96, 0.0, -2.079], [1.96, 3.921, -2.079], [1.96, 7.841, -2.079], [0.0, 7.841, -0.693], [0.0, 0.0, -0.693], [0.0, 3.921, -0.693], [3.921, 7.841, -0.693], [3.921, 0.0, -0.693], [3.921, 3.921, -0.693], [0.0, 9.802, 0.693], [0.0, 1.96, 0.693], [0.0, 5.881, 0.693], [3.921, 9.802, 0.693], [3.921, 1.96, 0.693], [3.921, 5.881, 0.693], [1.96, 5.881, 2.079], [1.96, 9.802, 2.079], [1.96, 1.96, 2.079], [5.881, 5.881, 2.079], [5.881, 9.802, 2.079], [5.881, 1.96, 2.079], [1.96, 7.841, 3.465], [1.96, 0.0, 3.465], [1.96, 3.921, 3.465], [5.881, 7.841, 3.465], [5.881, 0.0, 3.465], [5.881, 3.921, 3.465], [3.921, 3.921, 4.852], [3.921, 7.841, 4.852], [3.921, 0.0, 4.852], [7.841, 3.921, 4.852], [7.841, 7.841, 4.852], [7.841, 0.0, 4.852], [3.918, 5.884, 6.248], [3.893, 9.797, 6.238], [3.91, 1.966, 6.244], [7.84, 5.889, 6.251], [7.855, 9.787, 6.231], [7.87, 1.955, 6.243], [5.875, 9.761, 7.573], [5.892, 1.966, 7.589], [5.875, 5.905, 7.64], [1.946, 9.71, 7.669], [1.958, 5.898, 7.653], [1.97, 2.023, 7.685], [1.96, 11.731, 8.956], [5.878, 11.724, 8.923], [5.921, 3.901, 8.958], [5.857, 7.884, 9.024], [1.935, 3.999, 9.112], [1.958, 7.778, 9.151], [3.935, 11.563, 10.338], [-0.021, 0.06, 10.347], [3.995, 3.899, 10.375], [7.772, 4.005, 10.494], [7.759, 7.854, 10.473], [3.974, 7.782, 10.532], [3.796, 1.859, 11.597], [4.528, 5.777, 11.799], [0.102, 9.81, 11.869], [-0.03, 2.047, 11.834], [7.286, 5.959, 11.908], [3.906, 9.619, 12.124], [5.861, 0.078, 12.3], [1.932, 0.036, 12.256], [6.108, 9.132, 13.213], [5.442, 3.285, 13.205], [1.817, 9.528, 13.66], [3.562, 1.44, 13.984], [5.225, 6.473, 14.284], [0.768, 6.388, 14.386], [7.522, 10.822, 14.468], [0.55, 2.095, 14.522], [3.045, 3.689, 14.787], [4.365, 10.269, 14.876], [5.815, 0.953, 14.867], [2.865, 7.95, 14.971], [1.953, 11.666, 15.046], [6.812, 8.493, 15.398], [6.993, 4.353, 15.172], [3.07, 5.809, 15.848], [4.779, 4.318, 16.378], [1.469, 9.612, 16.74], [3.817, 1.604, 16.721], [6.584, 2.535, 16.775], [1.374, 3.957, 17.01], [6.796, 6.112, 17.191], [6.645, 11.513, 17.09], [1.195, 1.021, 17.153], [1.554, 6.98, 17.296], [4.266, 7.902, 17.206], [6.742, 8.846, 17.694], [4.073, 10.623, 17.603], [-0.004, 2.004, 19.32], [0.286, 7.747, 19.599], [5.286, 3.815, 19.077], [2.546, 11.769, 19.409], [5.367, 9.81, 19.744], [2.846, 5.861, 19.39], [2.628, 2.775, 19.205], [2.75, 8.842, 19.199], [0.204, 4.885, 19.3], [5.186, 0.921, 19.132], [0.165, 10.553, 19.205], [5.466, 7.056, 19.452], [6.845, 11.79, 21.602], [6.589, 5.683, 21.517], [4.124, 2.049, 21.406], [1.518, 9.7, 21.578], [4.007, 7.704, 21.718], [1.447, 4.011, 21.591], [1.464, 1.27, 21.639], [1.334, 6.818, 22.095], [6.699, 2.858, 21.761], [4.019, 11.066, 21.71], [6.809, 8.537, 21.912], [3.937, 4.986, 21.926]]}, "structure_relaxed_in_r2scan": {"lattice_angstrom": [[7.841, 0.0, 0.0], [0.0, 11.762, 0.0], [2.382, 3.799, 39.318]], "species": ["Cu", "Cu", "Cu", "Cu", "Cu", "Cu", "Sc", "Sc", "Sc", "Sc", "Sc", "Sc", "Si", "Si", "Si", "Si", "Cu", "Cu", "Sc", "Si", "Cu", "Cu", "Cu", "Cu", "Sc", "Sc", "Sc", "Sc", "Sc", "Sc", "Ge", "Ge", "Ge", "Ge", "Ge", "Ge", "Si", "Si", "Si", "Si", "Si", "Si", "Ge", "Ge", "Ge", "Ge", "Ge", "Ge", "Si", "Si", "Si", "Si", "Si", "Si", "Ge", "Ge", "Ge", "Ge", "Ge", "Ge", "Si", "Si", "Si", "Si", "Si", "Si", "Ge", "Ge", "Ge", "Ge", "Ge", "Ge", "Si", "Si", "Si", "Si", "Si", "Si", "Ge", "Ge", "Ge", "Ge", "Ge", "Ge", "Si", "Si", "Si", "Si", "Si", "Si", "Ge", "Ge", "Ge", "Ge", "Ge", "Ge", "Si", "Si", "Si", "Si", "Si", "Si", "Ge", "Ge", "Ge", "Ge", "Ge", "Ge", "Si", "Si", "Si", "Si", "Si", "Si", "Ge", "Ge", "Ge", "Ge", "Ge", "Ge", "Si", "Si", "Si", "Si", "Si", "Si", "Ge", "Ge", "Ge", "Ge", "Ge", "Ge", "Sc", "Sc", "Cu", "Sc", "Cu", "Cu", "Sc", "Sc", "Cu", "Sc", "Si", "Sc", "Si", "Si", "Si", "Si", "Si", "Cu", "Si", "Sc", "Sc", "Cu", "Sc", "Sc", "Sc", "Cu", "Cu", "Sc", "Cu", "Cu", "Sc", "Sc", "Sc", "Sc", "Sc", "Sc", "Cu", "Cu", "Cu", "Cu", "Cu", "Cu", "Sc", "Sc", "Sc", "Sc", "Sc", "Sc", "Cu", "Cu", "Cu", "Cu", "Cu", "Cu"], "cartesian_positions_angstrom": [[0.524, 10.968, -15.818], [2.983, 2.988, -15.874], [0.167, 5.022, -15.804], [6.169, 6.674, -14.634], [5.785, 1.133, -15.519], [2.961, 9.369, -15.474], [0.448, 7.994, -15.673], [2.907, 5.795, -15.604], [5.87, 9.897, -15.135], [3.036, 0.253, -15.202], [0.495, 2.289, -15.08], [5.424, 3.976, -14.865], [2.688, 3.75, -13.68], [4.312, 7.848, -14.203], [1.43, 10.148, -13.77], [5.021, 11.793, -13.518], [7.478, 11.728, -13.618], [2.119, 7.722, -13.701], [0.417, 5.546, -13.303], [6.439, 2.058, -13.137], [4.011, 2.034, -12.764], [7.732, 8.538, -13.044], [3.696, 9.854, -12.985], [3.736, 5.82, -12.918], [1.991, 0.106, -11.648], [5.8, 3.906, -11.263], [2.103, 3.852, -11.062], [5.913, 0.14, -11.086], [1.957, 7.833, -11.151], [5.594, 7.782, -11.706], [0.078, 2.008, -10.594], [7.78, 9.837, -10.81], [7.83, 5.879, -10.618], [3.932, 1.954, -10.32], [3.893, 9.855, -10.557], [3.922, 5.901, -10.478], [6.021, 1.965, -8.97], [1.874, 9.837, -9.152], [1.941, 1.964, -8.919], [5.923, 5.908, -9.069], [5.907, 9.752, -9.133], [1.912, 5.875, -8.997], [1.947, 7.883, -7.666], [5.908, -0.053, -7.653], [1.946, -0.039, -7.631], [1.987, 3.932, -7.564], [5.912, 3.955, -7.634], [5.885, 7.849, -7.651], [3.931, -0.015, -6.263], [3.956, 3.929, -6.23], [3.917, 7.843, -6.265], [-0.001, -0.014, -6.236], [0.01, 3.931, -6.225], [-0.003, 7.847, -6.253], [3.921, 1.96, -4.852], [3.921, 5.881, -4.852], [3.921, 9.802, -4.852], [0.0, 1.96, -4.852], [0.0, 5.881, -4.852], [0.0, 9.802, -4.852], [5.881, 9.802, -3.465], [5.881, 1.96, -3.465], [5.881, 5.881, -3.465], [1.96, 9.802, -3.465], [1.96, 1.96, -3.465], [1.96, 5.881, -3.465], [5.881, 0.0, -2.079], [5.881, 3.921, -2.079], [5.881, 7.841, -2.079], [1.96, 0.0, -2.079], [1.96, 3.921, -2.079], [1.96, 7.841, -2.079], [0.0, 7.841, -0.693], [0.0, 0.0, -0.693], [0.0, 3.921, -0.693], [3.921, 7.841, -0.693], [3.921, 0.0, -0.693], [3.921, 3.921, -0.693], [0.0, 9.802, 0.693], [0.0, 1.96, 0.693], [0.0, 5.881, 0.693], [3.921, 9.802, 0.693], [3.921, 1.96, 0.693], [3.921, 5.881, 0.693], [1.96, 5.881, 2.079], [1.96, 9.802, 2.079], [1.96, 1.96, 2.079], [5.881, 5.881, 2.079], [5.881, 9.802, 2.079], [5.881, 1.96, 2.079], [1.96, 7.841, 3.465], [1.96, 0.0, 3.465], [1.96, 3.921, 3.465], [5.881, 7.841, 3.465], [5.881, 0.0, 3.465], [5.881, 3.921, 3.465], [3.921, 3.921, 4.852], [3.921, 7.841, 4.852], [3.921, 0.0, 4.852], [7.841, 3.921, 4.852], [7.841, 7.841, 4.852], [7.841, 0.0, 4.852], [3.922, 5.888, 6.25], [3.886, 9.798, 6.239], [3.904, 1.965, 6.239], [7.838, 5.892, 6.256], [7.854, 9.789, 6.23], [7.867, 1.956, 6.242], [5.873, 9.76, 7.568], [5.885, 1.97, 7.583], [5.876, 5.904, 7.652], [1.94, 9.72, 7.672], [1.964, 5.908, 7.65], [1.968, 2.022, 7.68], [1.937, 11.74, 8.957], [5.864, 11.726, 8.91], [5.917, 3.898, 8.971], [5.862, 7.89, 9.037], [1.941, 4.004, 9.098], [1.949, 7.789, 9.157], [3.918, 11.594, 10.321], [-0.048, 0.025, 10.339], [3.991, 3.931, 10.379], [7.786, 4.004, 10.478], [7.76, 7.853, 10.497], [3.972, 7.82, 10.534], [3.813, 1.882, 11.607], [4.55, 5.821, 11.811], [0.064, 9.819, 11.897], [-0.059, 2.032, 11.82], [7.284, 5.929, 11.925], [3.892, 9.638, 12.161], [5.85, 0.126, 12.358], [1.925, 0.054, 12.272], [6.06, 9.13, 13.228], [5.453, 3.344, 13.148], [1.825, 9.519, 13.674], [3.574, 1.471, 13.984], [5.154, 6.452, 14.383], [0.697, 6.305, 14.468], [7.516, 10.806, 14.453], [0.475, 2.101, 14.542], [3.068, 3.675, 14.869], [4.284, 10.262, 14.909], [5.763, 0.993, 14.872], [2.8, 7.916, 15.037], [1.908, 11.709, 15.029], [6.75, 8.503, 15.4], [6.847, 4.303, 15.293], [3.058, 5.802, 15.948], [4.622, 4.258, 16.659], [1.529, 9.693, 16.796], [3.746, 1.535, 16.735], [6.503, 2.449, 16.873], [1.263, 3.833, 17.012], [6.683, 6.109, 17.267], [6.627, 11.465, 17.03], [1.193, 0.908, 17.259], [1.435, 6.992, 17.23], [4.274, 8.096, 17.271], [6.892, 8.801, 17.708], [4.098, 10.714, 17.679], [0.015, 1.812, 19.445], [0.492, 7.752, 19.624], [5.464, 3.732, 19.234], [2.636, 11.774, 19.602], [5.624, 9.943, 19.793], [3.092, 5.646, 18.894], [2.626, 2.713, 19.185], [2.833, 9.105, 19.31], [0.383, 4.946, 19.235], [5.186, 1.026, 19.019], [0.323, 10.622, 19.095], [5.598, 7.241, 19.456], [6.75, 11.915, 22.016], [6.639, 5.678, 21.437], [4.211, 2.046, 21.449], [1.055, 9.83, 21.79], [3.776, 7.59, 21.414], [1.572, 4.074, 21.467], [1.476, 1.426, 21.734], [1.159, 6.892, 22.203], [6.844, 2.866, 21.992], [3.747, 10.349, 21.651], [6.608, 8.285, 21.779], [4.125, 4.851, 21.922]]}}, {"contact_face": "(110)", "contact_strains_percent": [4.9, -1.1], "area_angstrom2": 92.2, "formula": "Cu33Ge46Sc38Si48", "electron_barrier_eV": 0.23, "hole_barrier_eV": 0.8, "interface_energy_J_per_m2": -0.4, "depth_of_the_deepest_atom_whose_bonding_differs_from_the_bulks_angstrom": 4.3, "k_mesh": [6, 2, 1], "largest_force_eV_per_angstrom": 0.085, "relaxation_settled": true, "thickest_mixed_layer_angstrom": 3.2, "contact_atoms": 71, "contact_atoms_over_3.6_angstrom_from_the_semiconductors": 25, "structure_from_the_learned_potential": {"lattice_angstrom": [[3.921, 3.921, 0.0], [-11.762, 11.762, 0.0], [-4.801, 3.469, 34.357]], "species": ["Cu", "Cu", "Sc", "Cu", "Cu", "Sc", "Sc", "Sc", "Sc", "Sc", "Cu", "Cu", "Cu", "Ge", "Ge", "Cu", "Cu", "Cu", "Ge", "Ge", "Sc", "Sc", "Sc", "Sc", "Sc", "Si", "Sc", "Si", "Si", "Si", "Si", "Si", "Ge", "Ge", "Ge", "Ge", "Ge", "Ge", "Si", "Si", "Si", "Si", "Si", "Si", "Ge", "Ge", "Ge", "Ge", "Ge", "Ge", "Si", "Si", "Si", "Si", "Si", "Si", "Ge", "Ge", "Ge", "Ge", "Ge", "Ge", "Si", "Si", "Si", "Si", "Si", "Si", "Ge", "Ge", "Ge", "Ge", "Ge", "Ge", "Si", "Si", "Si", "Si", "Si", "Si", "Ge", "Ge", "Ge", "Ge", "Ge", "Ge", "Si", "Si", "Si", "Si", "Si", "Si", "Ge", "Ge", "Ge", "Ge", "Ge", "Ge", "Si", "Si", "Si", "Si", "Si", "Si", "Ge", "Ge", "Ge", "Ge", "Ge", "Sc", "Ge", "Sc", "Sc", "Sc", "Sc", "Sc", "Si", "Si", "Cu", "Si", "Cu", "Sc", "Sc", "Cu", "Si", "Cu", "Cu", "Si", "Si", "Sc", "Sc", "Sc", "Sc", "Cu", "Sc", "Cu", "Cu", "Sc", "Cu", "Cu", "Cu", "Sc", "Sc", "Sc", "Sc", "Sc", "Sc", "Cu", "Cu", "Cu", "Cu", "Cu", "Cu", "Sc", "Sc", "Sc", "Sc", "Sc", "Sc", "Cu", "Cu", "Cu", "Cu", "Cu", "Cu"], "cartesian_positions_angstrom": [[-0.263, 2.045, -13.543], [0.033, 6.384, -14.271], [-5.086, 4.818, -13.681], [-8.793, 13.159, -13.471], [-3.444, 6.975, -13.436], [-1.739, 4.517, -13.332], [-7.762, 10.019, -13.449], [-4.438, 9.601, -13.361], [1.561, 4.093, -13.262], [-10.834, 11.321, -13.042], [-5.943, 11.987, -12.96], [-6.205, 7.55, -12.895], [-1.838, 6.928, -11.53], [1.409, 2.003, -11.507], [0.534, 6.463, -12.005], [-3.601, 5.277, -11.487], [-6.211, 9.687, -11.352], [-1.131, 1.885, -11.272], [-9.622, 9.891, -11.186], [-2.265, 9.434, -11.294], [-7.954, 12.158, -10.93], [-4.296, 11.415, -10.595], [-4.497, 7.72, -10.383], [0.101, 4.272, -10.166], [-11.486, 11.778, -9.813], [-2.268, 5.874, -9.359], [-0.19, 7.684, -9.45], [-1.875, 1.987, -9.099], [-9.485, 13.768, -9.142], [-6.475, 9.836, -9.086], [-8.929, 9.84, -8.904], [-2.63, 9.771, -8.948], [-1.942, 3.972, -7.658], [1.985, 3.946, -7.641], [-5.931, 7.871, -7.686], [-5.81, 11.768, -7.683], [-2.154, 7.756, -7.624], [-9.703, 11.815, -7.621], [-7.839, 7.818, -6.23], [-7.757, 11.803, -6.245], [-0.055, 7.837, -6.293], [-4.027, 7.832, -6.206], [0.039, -0.008, -6.258], [0.009, 3.933, -6.253], [-7.841, 9.802, -4.852], [-7.841, 13.722, -4.852], [-3.921, 5.881, -4.852], [-3.921, 9.802, -4.852], [0.0, 1.96, -4.852], [0.0, 5.881, -4.852], [-5.881, 5.881, -3.465], [-5.881, 9.802, -3.465], [1.96, 5.881, -3.465], [-1.96, 5.881, -3.465], [-9.802, 9.802, -3.465], [1.96, 1.96, -3.465], [-5.881, 7.841, -2.079], [-5.881, 11.762, -2.079], [-1.96, 3.921, -2.079], [-1.96, 7.841, -2.079], [-9.802, 11.762, -2.079], [1.96, 3.921, -2.079], [0.0, 7.841, -0.693], [-3.921, 7.841, -0.693], [0.0, 0.0, -0.693], [0.0, 3.921, -0.693], [-3.921, 11.762, -0.693], [-7.841, 11.762, -0.693], [-3.921, 5.881, 0.693], [-3.921, 9.802, 0.693], [0.0, 1.96, 0.693], [0.0, 5.881, 0.693], [-7.841, 9.802, 0.693], [-7.841, 13.722, 0.693], [1.96, 5.881, 2.079], [-1.96, 5.881, 2.079], [-9.802, 9.802, 2.079], [1.96, 1.96, 2.079], [-5.881, 5.881, 2.079], [-5.881, 9.802, 2.079], [-1.96, 3.921, 3.465], [-1.96, 7.841, 3.465], [-9.802, 11.762, 3.465], [1.96, 3.921, 3.465], [-5.881, 7.841, 3.465], [-5.881, 11.762, 3.465], [0.0, 0.0, 4.852], [0.0, 3.921, 4.852], [-3.921, 11.762, 4.852], [-7.841, 11.762, 4.852], [0.0, 7.841, 4.852], [-3.921, 7.841, 4.852], [-0.091, 1.974, 6.208], [-0.108, 5.894, 6.239], [-7.753, 9.782, 6.246], [-7.786, 13.732, 6.199], [-3.932, 5.867, 6.259], [-3.835, 9.785, 6.264], [1.924, 2.035, 7.482], [-5.812, 13.665, 7.619], [-2.075, 2.147, 7.616], [-5.768, 9.621, 7.685], [-2.029, 5.878, 7.751], [-1.915, 9.709, 7.761], [1.63, 4.009, 8.851], [-9.83, 11.946, 9.048], [-5.882, 11.614, 9.126], [-2.236, 3.992, 9.224], [-5.7, 7.645, 9.308], [-7.869, 14.068, 9.32], [-2.036, 7.756, 9.243], [-7.726, 9.424, 9.564], [-0.26, 2.098, 9.714], [-0.092, 5.725, 10.35], [-3.891, 9.698, 10.381], [-4.091, 5.617, 10.594], [-8.012, 11.826, 10.679], [2.454, 3.68, 11.164], [-1.827, 4.12, 11.671], [-6.845, 8.134, 11.948], [-2.152, 7.526, 11.672], [-10.493, 12.345, 11.872], [-5.669, 12.214, 11.898], [-7.852, 13.744, 12.063], [0.316, 3.162, 12.204], [-7.841, 10.302, 12.324], [-1.661, 1.7, 12.405], [-4.417, 7.818, 12.472], [0.051, 7.247, 12.558], [-2.544, 9.786, 13.527], [-3.216, 5.653, 13.864], [2.705, 3.388, 14.029], [-0.123, 4.833, 14.24], [-7.561, 12.235, 14.058], [-5.848, 9.945, 14.107], [0.418, 1.88, 14.26], [-1.251, 7.468, 14.481], [-9.833, 10.623, 14.26], [-4.245, 12.343, 14.157], [-2.252, 3.036, 14.376], [-4.658, 7.734, 14.752], [-0.949, 2.025, 16.548], [-9.314, 12.956, 16.308], [0.009, 6.869, 16.671], [-6.707, 7.639, 16.348], [-3.005, 7.507, 16.587], [-6.028, 12.385, 16.416], [1.241, 3.668, 16.444], [-7.62, 15.176, 16.45], [-1.969, 4.841, 16.288], [-4.82, 9.688, 16.654], [-0.956, 9.458, 16.156], [-7.826, 10.333, 16.002], [2.735, 3.513, 18.729], [-9.87, 10.811, 18.69], [-0.263, 4.397, 18.84], [-2.671, 9.557, 18.665], [-3.45, 5.256, 18.688], [-6.826, 10.041, 18.472], [0.862, 1.591, 18.532], [-7.88, 12.698, 18.656], [1.463, 6.616, 18.938], [-4.931, 7.772, 18.698], [-1.375, 7.023, 19.083], [-4.417, 11.717, 18.515]]}, "structure_relaxed_in_r2scan": {"lattice_angstrom": [[3.921, 3.921, 0.0], [-11.762, 11.762, 0.0], [-4.769, 3.447, 34.31]], "species": ["Cu", "Cu", "Sc", "Cu", "Cu", "Sc", "Sc", "Sc", "Sc", "Sc", "Cu", "Cu", "Cu", "Ge", "Ge", "Cu", "Cu", "Cu", "Ge", "Ge", "Sc", "Sc", "Sc", "Sc", "Sc", "Si", "Sc", "Si", "Si", "Si", "Si", "Si", "Ge", "Ge", "Ge", "Ge", "Ge", "Ge", "Si", "Si", "Si", "Si", "Si", "Si", "Ge", "Ge", "Ge", "Ge", "Ge", "Ge", "Si", "Si", "Si", "Si", "Si", "Si", "Ge", "Ge", "Ge", "Ge", "Ge", "Ge", "Si", "Si", "Si", "Si", "Si", "Si", "Ge", "Ge", "Ge", "Ge", "Ge", "Ge", "Si", "Si", "Si", "Si", "Si", "Si", "Ge", "Ge", "Ge", "Ge", "Ge", "Ge", "Si", "Si", "Si", "Si", "Si", "Si", "Ge", "Ge", "Ge", "Ge", "Ge", "Ge", "Si", "Si", "Si", "Si", "Si", "Si", "Ge", "Ge", "Ge", "Ge", "Ge", "Sc", "Ge", "Sc", "Sc", "Sc", "Sc", "Sc", "Si", "Si", "Cu", "Si", "Cu", "Sc", "Sc", "Cu", "Si", "Cu", "Cu", "Si", "Si", "Sc", "Sc", "Sc", "Sc", "Cu", "Sc", "Cu", "Cu", "Sc", "Cu", "Cu", "Cu", "Sc", "Sc", "Sc", "Sc", "Sc", "Sc", "Cu", "Cu", "Cu", "Cu", "Cu", "Cu", "Sc", "Sc", "Sc", "Sc", "Sc", "Sc", "Cu", "Cu", "Cu", "Cu", "Cu", "Cu"], "cartesian_positions_angstrom": [[-0.256, 2.033, -13.588], [-0.086, 6.425, -13.998], [-5.124, 4.968, -13.687], [-8.97, 13.276, -13.487], [-3.393, 6.998, -13.434], [-1.84, 4.465, -13.408], [-7.771, 10.088, -13.529], [-4.526, 9.539, -13.353], [1.539, 4.11, -13.226], [-10.888, 11.353, -13.01], [-5.842, 11.957, -12.915], [-6.299, 7.511, -12.893], [-1.74, 6.857, -11.568], [1.394, 2.035, -11.423], [0.711, 6.56, -11.778], [-3.578, 5.25, -11.463], [-6.342, 9.67, -11.355], [-1.016, 1.758, -11.275], [-9.559, 9.933, -11.182], [-2.3, 9.314, -11.247], [-7.915, 12.242, -11.065], [-4.388, 11.321, -10.594], [-4.608, 7.675, -10.47], [-0.053, 4.332, -10.187], [-11.439, 11.714, -9.796], [-2.362, 5.932, -9.381], [-0.251, 7.726, -9.378], [-1.923, 1.961, -9.149], [-9.394, 13.69, -9.113], [-6.481, 9.803, -9.056], [-8.895, 9.824, -8.884], [-2.752, 9.744, -8.932], [-1.913, 3.967, -7.709], [2.018, 3.926, -7.667], [-5.922, 7.834, -7.686], [-5.8, 11.732, -7.681], [-2.186, 7.76, -7.594], [-9.704, 11.782, -7.581], [-7.825, 7.815, -6.223], [-7.747, 11.799, -6.234], [-0.028, 7.844, -6.283], [-4.039, 7.832, -6.183], [0.035, -0.012, -6.228], [0.034, 3.931, -6.272], [-7.841, 9.802, -4.852], [-7.841, 13.722, -4.852], [-3.921, 5.881, -4.852], [-3.921, 9.802, -4.852], [0.0, 1.96, -4.852], [0.0, 5.881, -4.852], [-5.881, 5.881, -3.465], [-5.881, 9.802, -3.465], [1.96, 5.881, -3.465], [-1.96, 5.881, -3.465], [-9.802, 9.802, -3.465], [1.96, 1.96, -3.465], [-5.881, 7.841, -2.079], [-5.881, 11.762, -2.079], [-1.96, 3.921, -2.079], [-1.96, 7.841, -2.079], [-9.802, 11.762, -2.079], [1.96, 3.921, -2.079], [0.0, 7.841, -0.693], [-3.921, 7.841, -0.693], [0.0, 0.0, -0.693], [0.0, 3.921, -0.693], [-3.921, 11.762, -0.693], [-7.841, 11.762, -0.693], [-3.921, 5.881, 0.693], [-3.921, 9.802, 0.693], [0.0, 1.96, 0.693], [0.0, 5.881, 0.693], [-7.841, 9.802, 0.693], [-7.841, 13.722, 0.693], [1.96, 5.881, 2.079], [-1.96, 5.881, 2.079], [-9.802, 9.802, 2.079], [1.96, 1.96, 2.079], [-5.881, 5.881, 2.079], [-5.881, 9.802, 2.079], [-1.96, 3.921, 3.465], [-1.96, 7.841, 3.465], [-9.802, 11.762, 3.465], [1.96, 3.921, 3.465], [-5.881, 7.841, 3.465], [-5.881, 11.762, 3.465], [0.0, 0.0, 4.852], [0.0, 3.921, 4.852], [-3.921, 11.762, 4.852], [-7.841, 11.762, 4.852], [0.0, 7.841, 4.852], [-3.921, 7.841, 4.852], [-0.087, 1.973, 6.213], [-0.099, 5.893, 6.241], [-7.752, 9.791, 6.236], [-7.797, 13.731, 6.189], [-3.934, 5.867, 6.262], [-3.822, 9.79, 6.28], [1.923, 2.032, 7.476], [-5.821, 13.66, 7.583], [-2.077, 2.161, 7.616], [-5.777, 9.694, 7.66], [-2.027, 5.899, 7.727], [-1.9, 9.675, 7.782], [1.653, 4.022, 8.858], [-9.891, 11.969, 9.068], [-5.878, 11.673, 9.101], [-2.205, 4.019, 9.221], [-5.712, 7.614, 9.308], [-7.884, 14.07, 9.31], [-2.096, 7.736, 9.281], [-7.663, 9.402, 9.587], [-0.255, 2.125, 9.749], [-0.061, 5.764, 10.28], [-3.979, 9.649, 10.45], [-4.172, 5.553, 10.611], [-8.028, 11.807, 10.633], [2.442, 3.729, 11.156], [-1.767, 4.17, 11.694], [-6.941, 8.006, 11.963], [-2.112, 7.378, 11.722], [-10.462, 12.292, 11.861], [-5.728, 12.322, 11.857], [-7.894, 13.752, 12.059], [0.32, 3.113, 12.217], [-7.835, 10.3, 12.293], [-1.701, 1.725, 12.387], [-4.471, 7.77, 12.421], [0.142, 7.19, 12.524], [-2.577, 9.732, 13.55], [-3.218, 5.612, 13.899], [2.702, 3.401, 14.01], [-0.102, 4.784, 14.241], [-7.54, 12.21, 14.053], [-5.848, 9.926, 13.985], [0.429, 1.83, 14.276], [-1.244, 7.471, 14.362], [-9.829, 10.626, 14.297], [-4.279, 12.354, 14.129], [-2.242, 3.036, 14.375], [-4.697, 7.722, 14.698], [-0.954, 2.072, 16.611], [-9.243, 12.998, 16.292], [-0.044, 6.894, 16.619], [-6.686, 7.677, 16.342], [-3.027, 7.53, 16.503], [-5.989, 12.316, 16.383], [1.268, 3.651, 16.438], [-7.635, 15.315, 16.424], [-1.938, 4.762, 16.304], [-4.801, 9.712, 16.542], [-1.012, 9.463, 16.063], [-7.782, 10.288, 15.967], [2.75, 3.462, 18.76], [-9.834, 10.792, 18.57], [-0.271, 4.477, 18.85], [-2.823, 9.528, 18.652], [-3.503, 5.332, 18.604], [-6.714, 10.059, 18.464], [0.903, 1.534, 18.47], [-7.875, 12.684, 18.664], [1.402, 6.777, 18.923], [-5.006, 7.798, 18.719], [-1.382, 7.046, 19.094], [-4.364, 11.722, 18.565]]}}], "notes_on_the_results": {"notes": ["at electron barriers under 0.13 eV the Fermi level is inside r²SCAN's own conduction band, whose electrons may hold the barrier up", "in all of its cells the two crystals have mixed, so the interface isn't abrupt: the barrier there is that of the mixed layer found, and not of the contact's own crystal and face, and the interface energy includes the heat of that reaction, as far as this thin cell and short search let it go", "the search could add or remove atoms at the chemical potentials given, as if from a reservoir, and the interface energy includes what that gained; had the two crystals been their only source, with pure elements left over, the same cells would give −0.57 J/m², or less if those elements reacted in turn"]}, "run_times": ["structure search with the learned potential PET-MAD, 5 runs (154 to 186 atoms): 465 to 900 s each on 16 vCPUs (AMD EPYC, Intel Xeon).", "r²SCAN relaxation in our DFT code, 4 runs (154 to 186 atoms): 238 to 837 s each on 16 vCPUs (AMD EPYC, Intel Xeon).", "r²SCAN single point in our DFT code (161 atoms): 240 s on 60 vCPUs (AMD EPYC).", "r²SCAN single point in our DFT code, 2 runs (154 to 165 atoms): 176 to 219 s each on 16 vCPUs (AMD EPYC).", "r²SCAN single point in our DFT code (186 atoms): 125 s on 60 vCPUs (AMD EPYC)."]}